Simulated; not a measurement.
{"formula": "ScAgGa2", "space_group": "Pnma", "property": "electric field gradients and quadrupole couplings", "method": {"name": "r²SCAN", "program": "dft", "known_error": "In our tests on 74 crystals, 83 quadrupole couplings of various elements lay typically 10% from the measured ones, and within 25% four times in five, though small ones can be far off."}, "notes": ["The gradients are for atoms at rest. Vzz is the tensor's principal value of largest size. A coupling is the size of eQVzz/h, for the isotope's tabulated quadrupole moment Q (Stone, IAEA, INDC(NDS)-0833, 2021). A site's number counts its element's sites in the structure's order."], "caution": "Some of these results are doubtful; see the notes after them.", "values": {"sites": {"Sc": {"Vzz_1e21_V_per_m2": 0.73, "asymmetry": 0.01, "isotope": "45Sc", "quadrupole_coupling_size_MHz": 3.88, "highest_NQR_line_MHz": 0.831}, "Ag": {"Vzz_1e21_V_per_m2": -0.71, "asymmetry": 0.95}, "Ga1": {"Vzz_1e21_V_per_m2": -2.43, "asymmetry": 0.33, "Vzz_axis": "along b", "isotope": "69Ga", "quadrupole_coupling_size_MHz": 10.0, "highest_NQR_line_MHz": 5.1}, "Ga2": {"Vzz_1e21_V_per_m2": -3.54, "asymmetry": 0.59, "Vzz_axis": "at 58° to its shortest bond (to Ga)", "isotope": "69Ga", "quadrupole_coupling_size_MHz": 14.6, "highest_NQR_line_MHz": 7.73}}}, "structure": {"cell": {"a": 6.771, "b": 4.147, "c": 9.964}, "sites": [["Sc", "4c", 0.2241, 0.25, 0.1822], ["Ag", "4c", 0.4476, 0.25, 0.9068], ["Ga", "4c", 0.0641, 0.25, 0.8401], ["Ga", "4c", 0.3015, 0.25, 0.4683]], "relaxed_in": "r²SCAN", "starting_structure": "a guess, made by putting other elements into another crystal's structure, and relaxing or resizing it with learned potentials"}, "ground_state": {"method": "r²SCAN", "program": "dft", "energy_above_hull_meV_per_atom": 5, "magnetic_order": "none"}, "notes_on_the_results": {"notes": ["By Löwdin's projections, Ga1's p orbital along the axis of Vzz holds 0.85 electrons, and the two across it 0.86 each on average; Ga2's p orbital along the axis of Vzz holds 0.87 electrons, and the two across it 0.84 each on average. These counts move charge from anions to cations, so they compare only between sites with like neighbours, and to about 0.03 electron. In our tests an imbalance of under 0.2 electron followed the gradient poorly.", "At Sc and Ag, a coarser mesh of k-points may change the gradient by up to a quarter, or by 0.04 × 10²¹ V/m² where it is small.", "Where the asymmetry is near 1, Vzz's sign and axis say little."]}, "run_times": {"this_property": ["r²SCAN single point with electric field gradients, 2 runs (16 atoms): 15 s (336 k-points) and 24 s (700 k-points) on 16 vCPUs (AMD EPYC).", "r²SCAN single point (16 atoms, 336 k-points): 24 s on 16 vCPUs (AMD EPYC).", "Together these used 17 vCPU-minutes."]}}